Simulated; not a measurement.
{"formula": "Ca3La2Si4", "space_group": "P2_1/c", "property": "band gap under pressure", "method": {"name": "r²SCAN, from cells of slightly less and more volume with the shape and atoms relaxed, at 0 K", "program": "dft", "known_error": "In our tests of r²SCAN on nine mostly stiff crystals without moments, the gap's dE/d ln V was on average 1.0 eV from the measured one and its dE/dP 7 meV per GPa, though a soft crystal's error per GPa can be many times that."}, "caution": "Some of these results are doubtful; see the notes after them.", "structure": {"cell": {"a": 8.017, "b": 8.001, "c": 7.623, "beta": 105.13}, "sites": [["Ca", "2a", 0, 0, 0], ["Ca", "4e", 0.257, 0.1812, 0.7481], ["La", "4e", 0.2985, 0.6876, 0.9084], ["Si", "4e", 0.0098, 0.6088, 0.114], ["Si", "4e", 0.4238, 0.0248, 0.1175]], "relaxed_in": "r²SCAN", "starting_structure": "a calculated one from the Alexandria database"}, "values": {"gap_slope_with_pressure_meV_per_GPa": -15.3, "gap_slope_with_log_volume_eV": 0.81, "least_direct_gap_slope_with_log_volume_eV": 1.11, "hydrostatic_bulk_modulus_GPa": 52.7}, "ground_state": {"method": "r²SCAN", "program": "dft", "energy_above_hull_meV_per_atom": 6, "band_gap_eV": 0.24, "magnetic_order": "none"}, "notes_on_the_results": {"notes": ["With 1% less and more volume (steps of 0.01 in ln V), and the shape and atoms relaxed, the pressure changes by +0.54 and −0.52 GPa, which is a bulk modulus of 52.7 GPa. Each 1% of volume changes a by 0.28%, b by 0.27% and c by 0.39%, and the angles too.", "The r²SCAN gap changes by −8 meV when squeezed and by +8 meV when stretched, so dE/d ln V is 0.81 eV and dE/dP is −15.3 meV per GPa.", "The least direct gap changes by −11 meV when squeezed and by +11 meV when stretched, so its dE/d ln V is 1.11 eV and its dE/dP is −21.0 meV per GPa.", "A slope of under 1 eV in the volume is within the method's error, so even its sign is unsure.", "The remaining notes are on the crystal's structure and ground state.", "The crystal lies 6 meV per atom above another structure of this formula, one built by analogy with a form of Pr₂Sc₃Si₄, in space group Pnma.", "In r²SCAN, a gap as narrow as this crystal's is often half the real one, or less."]}, "run_times": {"this_property": ["r²SCAN relaxation in a fixed cell, 7 runs (18 atoms, 90 k-points): from 11 s (1 step) to 37 s (5 steps) on 16 vCPUs (Intel Xeon), summing to 3.3 min.", "r²SCAN single point with band energies, 3 runs (18 atoms, 48 k-points): from 23 s (bands at 116 k-points) to 33 s (bands at 128 k-points) on 16 vCPUs (Intel Xeon), summing to 88 s.", "Together these used 77 vCPU-minutes."]}}